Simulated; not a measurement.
{"material": "amorphous Sb₁₇Ge₁₃Te₅₉Se₁₁", "nominal_atomic_percent": {"Ge": 13.0, "Sb": 17.0, "Se": 11.0, "Te": 59.0}, "how_its_cells_were_made": "A learned potential (a NEP) cooled 6 melts of about 100 atoms (starting temperature 1200 K) at 0.7 K/ps, under 0.3 GPa, and another, PET-MAD, annealed them. VASP, in r²SCAN+rVV10 without spin, then relaxed each glass's atoms and volume at 0 K. The melts were cooled under a load, which was chosen to bring six trial glasses near their measured densities. So fast a quench leaves more disorder than a real glass has, and the composition may really crystallise or unmix.", "cell": "Number 6 of 6. One cell's values scatter about the glass's.", "atoms_in_the_cell": {"Ge": 13, "Sb": 18, "Se": 11, "Te": 60}, "structure": {"method": "A learned potential's quench, last relaxed in r²SCAN+rVV10 by our DFT code.", "cubic_cell_side_angstrom": 15.173, "positions_angstrom": {"Ge": [[4.17, 10.27, 1.34], [2.62, 2.28, 7.97], [13.4, 14.4, 10.61], [10.8, 4.74, 5.62], [6.15, 9.65, 4.75], [1.98, 5.29, 10.02], [2.93, 12.5, 0.48], [4.92, 7.11, 11.51], [14.26, 6.71, 0.09], [1.18, 1.96, 11.9], [2.58, 1.4, 2.33], [7.37, 5.88, 4.14], [9.77, 2.55, 14.25]], "Sb": [[11.09, 5.93, 12.62], [5.34, 10.4, 8.57], [9.17, 8.27, 1.0], [11.99, 4.41, 1.59], [3.73, 6.77, 6.98], [9.64, 0.47, 2.37], [7.16, 13.78, 9.57], [13.74, 13.18, 5.86], [9.57, 12.22, 5.15], [5.92, 2.62, 3.88], [14.0, 4.48, 8.08], [0.0, 12.86, 13.71], [10.27, 7.06, 8.75], [4.77, 1.59, 11.32], [7.84, 0.65, 13.54], [11.24, 11.93, 12.21], [5.47, 6.53, 0.18], [12.24, 10.5, 0.95]], "Se": [[2.61, 6.54, 11.89], [6.06, 7.73, 3.28], [2.68, 12.8, 13.32], [11.3, 13.88, 3.3], [11.06, 14.32, 11.09], [7.41, 4.25, 2.42], [5.31, 12.98, 7.97], [13.4, 4.6, 14.53], [0.18, 3.92, 10.81], [3.67, 3.45, 2.83], [3.82, 4.1, 9.0]], "Te": [[10.91, 8.97, 14.05], [6.01, 11.68, 3.11], [5.58, 14.17, 12.03], [7.88, 10.73, 10.56], [4.33, 14.64, 1.62], [8.48, 12.11, 13.04], [10.22, 11.06, 8.9], [6.6, 1.36, 8.5], [9.73, 6.86, 4.5], [10.89, 2.99, 11.87], [0.03, 10.22, 14.91], [13.34, 10.66, 8.27], [11.1, 2.36, 4.53], [14.2, 0.36, 8.43], [1.71, 7.28, 3.65], [1.08, 6.94, 8.17], [3.19, 2.15, 13.65], [0.79, 10.23, 7.39], [6.08, 2.31, 14.93], [11.84, 9.89, 5.73], [2.34, 0.5, 9.98], [14.72, 3.74, 2.89], [14.03, 15.16, 3.87], [12.89, 7.4, 2.14], [1.5, 5.97, 1.18], [4.46, 0.98, 6.61], [9.54, 10.78, 2.19], [2.07, 9.93, 3.08], [6.84, 8.9, 14.68], [3.35, 13.19, 3.99], [2.97, 10.22, 10.15], [8.34, 2.89, 10.77], [0.75, 3.02, 6.37], [14.43, 12.01, 10.83], [1.63, 0.35, 4.58], [9.68, 4.32, 7.99], [7.99, 9.96, 6.51], [14.16, 0.75, 12.66], [13.21, 5.71, 5.6], [12.71, 6.65, 9.98], [8.87, 1.27, 6.08], [1.33, 12.89, 6.65], [3.84, 9.64, 6.2], [0.48, 12.99, 1.39], [6.2, 4.49, 6.01], [11.75, 1.58, 0.58], [6.07, 5.2, 12.94], [0.54, 2.09, 0.86], [5.8, 6.99, 8.99], [12.11, 13.0, 14.66], [7.59, 14.42, 4.59], [9.48, 5.1, 15.0], [12.1, 2.31, 8.39], [14.58, 8.06, 13.12], [3.04, 7.98, 14.94], [4.88, 9.71, 12.15], [8.29, 13.87, 0.43], [10.0, 13.59, 7.67], [8.83, 6.91, 11.17], [13.77, 10.92, 4.08]]}}, "density": {"method": "The volume that VASP's r²SCAN+rVV10 gave after the learned potential's quench.", "known_error": "It was about 4% under the measured density in 32 chalcogenide glasses and films.", "g_per_cm3": 5.54}, "thermal_conductivity": {"method": "Calculated by the harmonic theory of Allen and Feldman, in r²SCAN+rVV10 without spin, by our plane-wave PAW DFT code. That relaxed the cell's atoms again at its volume, to 0.003 eV/Å, and found its force constants by perturbation theory, at 300 eV and Γ. They were interpolated to 4×4×4 wavevectors, with the long-ranged forces of the Born charges. A mode's diffusivity sums its couplings to the others by the heat flux, and we gave that sum's delta function a Gaussian's standard deviation of 0.27 meV, which is four spacings of the lower half of the modes. The modes have Bose–Einstein statistics, and the structure is frozen at every temperature. Anharmonicity, the long free paths of sound waves, any electrons' heat and a film's interfaces are left out.", "known_error": "It usually reads low, and it failed its check on changes. For about 35 chalcogenide glasses and films at room temperature, it gave a median of about 0.75 of the measured value, and 0.6 to 1.15 for eight in ten. Most bulk selenides read about 0.7, as did Ge₂Sb₂Te₅, the best-measured film, while one laboratory's films and two Te-rich glasses mostly read high. It followed the changes among bulk Ge–Ga–Se glasses, but among like tellurides it did worse than assuming none. Other temperatures are unchecked, and many such glasses soften or crystallise below 600 K.", "cautions": ["Some of these results are doubtful; see the notes after them."], "at_300_k_w_per_m_k": 0.159, "along_x_y_and_z_at_300_k_w_per_m_k": [0.168, 0.146, 0.163], "by_temperature_w_per_m_k": {"100 K": 0.15, "150 K": 0.155, "200 K": 0.157, "250 K": 0.158, "300 K": 0.159, "400 K": 0.16, "500 K": 0.16, "600 K": 0.16}, "notes_on_the_results": {"cautions": ["In this cell, some interpolated modes away from Γ are imaginary, and are left out."]}}, "dielectric_response": {"method": "Perturbation theory in r²SCAN+rVV10 by our DFT code, on one shifted k-point, with the ions' part from the harmonic modes at Γ. One soft mode can dominate that part in a cell.", "known_error": "These weren't checked against measurements, and defect levels in a quenched cell's gap can inflate them. In 99 chalcogenide cells the electronic constant was a median 6% above that of a method in VASP, and the static one 9%. In this cell, the program warned that the k-points may be too few for this response.", "electronic_dielectric_constant": 20.1, "static_dielectric_constant": 53.7, "mean_born_charges_e": {"Ge": 2.29, "Sb": 3.66, "Se": -2.16, "Te": -1.2}}, "run_times": ["r²SCAN+rVV10 relaxation, perturbation theory with a field and Allen–Feldman sums in our DFT code (102 atoms): 3,395 s on 16 vCPUs (AMD EPYC)."]}